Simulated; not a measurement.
{"formula": "Hf2Zr4C3S3", "space_group": "C2/c", "property": "electric field gradients and quadrupole couplings", "method": {"name": "r²SCAN", "program": "dft", "known_error": "In our tests on 74 crystals, 83 quadrupole couplings of various elements lay typically 10% from the measured ones, and within 25% four times in five, though small ones can be far off."}, "notes": ["The gradients are for atoms at rest. Vzz is the tensor's principal value of largest size. A coupling is the size of eQVzz/h, for the isotope's tabulated quadrupole moment Q (Stone, IAEA, INDC(NDS)-0833, 2021). A site's number counts its element's sites in the structure's order.", "Spin–orbit coupling is left out, which can move the gradients at and beside Hf. In our tests it moved some heavy elements' by next to nothing, and Bi's in Bi₂Se₃ by over half."], "values": {"sites": {"Hf": {"Vzz_1e21_V_per_m2": 3.43, "asymmetry": 0.19, "isotope": "177Hf", "quadrupole_coupling_size_MHz": 279, "highest_NQR_line_MHz": 59.7}, "Zr1": {"Vzz_1e21_V_per_m2": 0.94, "asymmetry": 0.18, "isotope": "91Zr", "quadrupole_coupling_size_MHz": 4.0, "highest_NQR_line_MHz": 1.19}, "Zr2": {"Vzz_1e21_V_per_m2": 0.92, "asymmetry": 0.2, "isotope": "91Zr", "quadrupole_coupling_size_MHz": 3.93, "highest_NQR_line_MHz": 1.17}, "C1": {"Vzz_1e21_V_per_m2": 0.41, "asymmetry": 0.11}, "C2": {"Vzz_1e21_V_per_m2": 0.41, "asymmetry": 0.07}, "S1": {"Vzz_1e21_V_per_m2": 2.9, "asymmetry": 0.12, "Vzz_axis": "at 47° to its shortest bond (to Hf)", "isotope": "33S", "quadrupole_coupling_size_MHz": 4.87, "highest_NQR_line_MHz": 2.44}, "S2": {"Vzz_1e21_V_per_m2": 2.84, "asymmetry": 0.12, "Vzz_axis": "at 46° to its shortest bond (to Hf)", "isotope": "33S", "quadrupole_coupling_size_MHz": 4.77, "highest_NQR_line_MHz": 2.39}}}, "structure": {"cell": {"a": 10.235, "b": 5.911, "c": 12.606, "beta": 105.69}, "sites": [["Hf", "8f", 0.0509, 0.0838, 0.9011], ["Zr", "8f", 0.1168, 0.4178, 0.1005], ["Zr", "8f", 0.216, 0.4161, 0.3995], ["C", "4c", 0.25, 0.25, 0], ["C", "8f", 0.0817, 0.2452, 0.5], ["S", "4e", 0, 0.5883, 0.25], ["S", "8f", 0.1642, 0.081, 0.2498]], "relaxed_in": "r²SCAN", "starting_structure": "a calculated one from the Open Quantum Materials Database"}, "ground_state": {"method": "r²SCAN", "program": "dft", "energy_above_hull_meV_per_atom": 1, "magnetic_order": "none"}, "notes_on_the_results": {"notes": ["By Löwdin's projections, S1's p orbital along the axis of Vzz holds 1.53 electrons, and the two across it 1.58 each on average; S2's p orbital along the axis of Vzz holds 1.53 electrons, and the two across it 1.58 each on average. These counts move charge from anions to cations, so they compare only between sites with like neighbours, and to about 0.03 electron. In our tests an imbalance of under 0.2 electron followed the gradient poorly.", "At Hf, Zr1, Zr2, C1 and C2, a coarser mesh of k-points may change the gradient by up to a quarter, or by 0.04 × 10²¹ V/m² where it is small."]}, "run_times": {"this_property": ["r²SCAN single point with electric field gradients, 2 runs (24 atoms): 16 s (300 k-points) and 25 s (605 k-points) on 16 vCPUs (AMD EPYC).", "r²SCAN single point (24 atoms, 300 k-points): 55 s on 16 vCPUs (Intel Xeon).", "Together these used 26 vCPU-minutes."]}}